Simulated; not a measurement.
{"formula": "EuPdH3", "space_group": "Pm-3m", "property": "magnetic moments under pressure", "method": {"name": "r²SCAN, from cells of slightly less and more volume with the shape and atoms relaxed, at 0 K", "program": "dft", "known_error": "In our tests of r²SCAN on three strongly magnetic metals, the net moment's fall with pressure was within 12% of the measured one in two of them, but three times too small in YFe₂, and in 29 crystals whose d ln m/d ln V was 1 or more, another meta-GGA found no magnetic order in half, and typically differed by a factor of two in the rest."}, "notes": ["The remaining notes are on the crystal's structure and ground state.", "r²SCAN puts Eu's filled 4f levels too high, which narrows the gap of a compound of divalent Eu or closes it, and its volume can be 5% too small.", "r²SCAN can choose the wrong magnetic order in a metal."], "structure": {"cell": {"a": 3.789}, "sites": [["Eu", "1a", 0, 0, 0], ["Pd", "1b", 0.5, 0.5, 0.5], ["H", "3c", 0, 0.5, 0.5]], "relaxed_in": "r²SCAN", "starting_structure": "a measured one, of the deuterated compound, from the Crystallography Open Database"}, "values": {"log_moment_slope_with_log_volume": 0.0, "hydrostatic_bulk_modulus_GPa": 95.3}, "ground_state": {"method": "r²SCAN", "program": "dft", "energy_above_hull_meV_per_atom": 0, "magnetic_order": "ferromagnetic"}, "notes_on_the_results": {"notes": ["With 2% less and more volume (steps of 0.02 in ln V), and the shape and atoms relaxed, in the same magnetic order, the pressure changes by +1.99 and −1.82 GPa, which is a bulk modulus of 95.3 GPa.", "The integral of the spin density's size, which is 1.42 μB per atom, changes by 0.00% when squeezed and by 0.00% when stretched, so d ln m/d ln V is 0.00. The net moment changes by +0.001 and 0.000 μB per formula unit."]}, "run_times": {"this_property": ["r²SCAN relaxation in a fixed cell, 3 runs (5 atoms, 1,458 k-points, spin-polarised, 1 step): 11 to 16 s each on 4 vCPUs (AMD EPYC), summing to 38 s."]}}